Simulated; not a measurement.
{"formula": "Sr2Au4ZnGe3", "space_group": "P-4m2", "property": "electric field gradients and quadrupole couplings", "method": {"name": "r²SCAN", "program": "dft", "known_error": "These runs use's own PAW data, which differ from the ground state's."}, "notes": ["The gradients are for atoms at rest. Vzz is the tensor's principal value of largest size. A coupling is the size of eQVzz/h, for the isotope's tabulated quadrupole moment Q (Stone, IAEA, INDC(NDS)-0833, 2021). A site's number counts its element's sites in the structure's order.", "Spin–orbit coupling is left out, which can move the gradients at and beside Au. In our tests it moved some heavy elements' by next to nothing, and Bi's in Bi₂Se₃ by over half."], "caution": "Some of these results are doubtful; see the notes after them.", "values": {"sites": {"Sr": {"Vzz_1e21_V_per_m2": 1.12, "asymmetry": 0.33, "isotope": "87Sr", "quadrupole_coupling_size_MHz": 8.24, "highest_NQR_line_MHz": 1.36}, "Au1": {"Vzz_1e21_V_per_m2": -2.88, "asymmetry": 0.0, "Vzz_axis": "along c", "isotope": "197Au", "quadrupole_coupling_size_MHz": 38.2, "highest_NQR_line_MHz": 19.1}, "Au2": {"Vzz_1e21_V_per_m2": -1.77, "asymmetry": 0.0, "Vzz_axis": "along c", "isotope": "197Au", "quadrupole_coupling_size_MHz": 23.4, "highest_NQR_line_MHz": 11.7}, "Au3": {"Vzz_1e21_V_per_m2": 14.8, "asymmetry": 0.25, "Vzz_axis": "at right angles to c", "isotope": "197Au", "quadrupole_coupling_size_MHz": 195, "highest_NQR_line_MHz": 98.7}, "Zn": {"Vzz_1e21_V_per_m2": 0.97, "asymmetry": 0.0, "isotope": "67Zn", "quadrupole_coupling_size_MHz": 2.86, "highest_NQR_line_MHz": 0.859}, "Ge1": {"Vzz_1e21_V_per_m2": -3.13, "asymmetry": 0.0, "isotope": "73Ge", "quadrupole_coupling_size_MHz": 14.8, "highest_NQR_line_MHz": 2.47}, "Ge2": {"Vzz_1e21_V_per_m2": 1.89, "asymmetry": 0.31, "isotope": "73Ge", "quadrupole_coupling_size_MHz": 8.95, "highest_NQR_line_MHz": 1.48}}}, "structure": {"cell": {"a": 4.497, "c": 10.518}, "sites": [["Sr", "2g", 0, 0.5, 0.2471], ["Au", "1a", 0, 0, 0], ["Au", "1b", 0.5, 0.5, 0], ["Au", "2g", 0, 0.5, 0.6256], ["Zn", "1c", 0.5, 0.5, 0.5], ["Ge", "1d", 0, 0, 0.5], ["Ge", "2g", 0, 0.5, 0.8683]], "relaxed_in": "r²SCAN", "starting_structure": "a calculated one from the Alexandria database"}, "ground_state": {"method": "r²SCAN", "program": "dft", "energy_above_hull_meV_per_atom": 2, "magnetic_order": "none"}, "notes_on_the_results": {"notes": ["At Au2, a coarser mesh of k-points changes the gradient by 14%.", "By Löwdin's projections in the DFT code, Au1's d orbitals hold 9.61 electrons, and dxy + dx²−y² − (dxz + dyz)/2 − dz² is +0.02, with z along the axis of Vzz; Au2's d orbitals hold 9.61 electrons, and dxy + dx²−y² − (dxz + dyz)/2 − dz² is +0.02, with z along the axis of Vzz; Au3's d orbitals hold 9.61 electrons, and dxy + dx²−y² − (dxz + dyz)/2 − dz² is −0.03, with z along the axis of Vzz. These counts move charge from anions to cations, so they compare only between sites with like neighbours, and to about 0.03 electron. A positive imbalance makes Vzz more positive, but uneven p orbitals, which aren't counted, often outweigh it.", "The gradient at Au1, Au2 and Au3 is less sure than the known error says. Those of linear gold(I) were 11 to 38% too small, and those of square-planar gold(III) up to 1.9 mm/s off, most of all where the measured one is near zero.", "At Sr, Zn, Ge1 and Ge2, a coarser mesh of k-points may change the gradient by up to a quarter, or by 0.04 × 10²¹ V/m² where it is small."]}, "run_times": {"this_property": ["r²SCAN single point with electric field gradients (10 atoms, 1,960 k-points): 3.5 min on 4 vCPUs (Intel Xeon).", "r²SCAN single point with electric field gradients on a coarser k-mesh as a check (10 atoms, 864 k-points): 61 s on 4 vCPUs (Intel Xeon).", "r²SCAN single point (10 atoms, 432 k-points): 34 s on 4 vCPUs (AMD EPYC).", "Together these used 20 vCPU-minutes."]}}